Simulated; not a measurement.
{"formula": "Ca2AuSb", "space_group": "P4/mmm", "property": "band gap", "method": {"name": "HSE06, without phonons or spin–orbit coupling, but for the values that name the coupling", "program": "dft", "known_error": "In our tests HSE06 closed several narrow gaps, of up to 0.3 eV, and an optical one of 0.75 eV. A zero can also be false where the real crystal has a lower symmetry."}, "structure": {"cell": {"a": 5.235, "c": 3.747}, "sites": [["Ca", "2e", 0, 0.5, 0.5], ["Au", "1a", 0, 0, 0], ["Sb", "1c", 0.5, 0.5, 0]], "relaxed_in": "r²SCAN+rVV10", "starting_structure": "a calculated one from the Alexandria database"}, "values": {"band_gap_eV": 0.0, "band_gap_with_spin_orbit_eV": 0.0}, "ground_state": {"method": "r²SCAN+rVV10", "program": "dft", "energy_above_hull_meV_per_atom": 117, "band_gap_eV": 0.0, "band_gap_with_spin_orbit_eV": 0.0, "magnetic_order": "none"}, "notes_on_the_results": {"notes": ["When HSE06 is made self-consistent with spin–orbit coupling, there is still no gap.", "The remaining notes are on the crystal's structure and ground state.", "The crystal's relaxation began in space group P4mm with 4 atoms in the primitive cell, and ended within 0.03 Å of the higher symmetry of space group P4/mmm.", "Another structure of this formula, one from our own calculations in space group P2_1/m, lies 116 meV per atom below the crystal."]}, "run_times": {"this_property": ["HSE06 single point with band energies (4 atoms, 175 k-points, bands at 6 k-points): 20 s on 16 vCPUs (Intel Xeon).", "r²SCAN+SOC single point with band energies (4 atoms, 250 k-points, with a search for the band edges over many further k-points): 8 s on 16 vCPUs (Intel Xeon).", "HSE06+SOC single point with band energies (4 atoms, 175 k-points, bands at 2 k-points): 39 s on 16 vCPUs (AMD EPYC).", "r²SCAN single point, 2 runs (4 atoms): 3 s (90 k-points) and 13 s (1,944 k-points) on 4 vCPUs (Intel Xeon).", "r²SCAN single point with band energies (4 atoms, 432 k-points, bands at 213 k-points): 12 s on 4 vCPUs (Intel Xeon).", "Together these used 20 vCPU-minutes."]}}